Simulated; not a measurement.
{"formula": "YAu2Ga3", "space_group": "C2/m", "property": "orbital make-up of the electronic states", "method": {"name": "r²SCAN, with Löwdin's projections of the states", "program": "our DFT code", "known_error": "In our tests on 61 crystals, our DFT code and VASP agreed within 0.05 eV on a centre and 1 point on a share nine times in ten, but another choice of orbitals often changes a share by 10 to 60% of itself, and typically moves a centre by 0.1 eV, or by 0.3 for an early metal's d and 0.7 for a metal's p."}, "notes": ["Our DFT code projects the states on free atoms' orbitals, made orthogonal by Löwdin's method, and our own script averages over energy, so counts and shares are approximate.", "A shell's centre is the mean energy of the middle 80% of its filled states, over all its element's atoms, and its marks are the means around their 10% and 90% points. Its count includes its share of the bonds, so a formally empty shell has one too.", "Energies are from the Fermi level, and states are counted down to −12 eV, or −17 for Y 4d, Ga 4s and Ga 4p. A shell may have gaps between its marks, so its centre is a mean and needn't be a level. Weight in a distant band can pull a mark far out, and the centre too.", "Densities of states are of both spins, and are converged to about 5%, except beside narrow peaks and in dips. Those at the Fermi level are averaged over about 0.1 eV, so beside a steep edge they take in its tail.", "The rest of the states lies in shells that aren't named, such as most elements' outer s, or in no orbital, as between the atoms. Most metals' empty p shells aren't projected on, so their neighbours' counts and shares take in part of that weight.", "The d shell of Y is wide enough to take in part of the neighbours' states, so its weight in the filled states and at the Fermi level can be too high.", "These states are calculated without spin–orbit coupling, which would split Au 5d."], "values": {"filled_shells": {"Y 4d": {"electrons_per_atom": 2.1, "centre_eV": -2.81, "lower_mark_eV": -7.1, "upper_mark_eV": -0.3}, "Au 5d": {"electrons_per_atom": 9.5, "centre_eV": -5.37, "lower_mark_eV": -6.5, "upper_mark_eV": -3.8}, "Ga 4s": {"electrons_per_atom": 1.2, "centre_eV": -6.52, "lower_mark_eV": -9.7, "upper_mark_eV": -1.8}, "Ga 4p": {"electrons_per_atom": 2.2, "centre_eV": -3.55, "lower_mark_eV": -8.0, "upper_mark_eV": -0.6}}, "states_at_the_fermi_level_per_eV_per_atom": 0.35, "mean_states_per_eV_per_atom_in_ranges_from_the_fermi_level": {"−1.5 to 0 eV": 0.42, "−0.3 to 0 eV": 0.39, "0 to 0.3 eV": 0.33, "0 to 1.5 eV": 0.31}, "shares_at_the_fermi_level_percent": {"Ga 4p": 44, "Y 4d": 30, "Ga 4s": 8, "Au 5d": 8, "the rest": 11}, "states_at_the_fermi_level_per_eV_per_atom_of_its_element": {"Y 4d": 0.62, "Au 5d": 0.082, "Ga 4s": 0.055, "Ga 4p": 0.3}}, "structure": {"cell": {"a": 16.445, "b": 4.29, "c": 7.192, "beta": 115.03}, "sites": [["Y", "4i", 0.1253, 0, 0.154], ["Au", "4i", 0.2208, 0, 0.7135], ["Au", "4i", 0.4978, 0, 0.1927], ["Ga", "4i", 0.0501, 0, 0.679], ["Ga", "4i", 0.3244, 0, 0.1153], ["Ga", "4i", 0.3343, 0, 0.5185]], "relaxed_in": "r²SCAN", "starting_structure": "a calculated one from the Alexandria database"}, "ground_state": {"method": "r²SCAN", "program": "our DFT code", "energy_above_hull_meV_per_atom": 40, "magnetic_order": "none"}, "notes_on_the_results": {"notes": ["Within 1.5 eV of the Fermi level the density of states, per eV and atom and averaged over about 0.1 eV, is highest (0.46) at −1.25 eV. Within 1.5 eV of the Fermi level it is lowest (0.25) at +0.80 eV."]}, "run_times": {"this_property": ["Our DFT code, r²SCAN single point with density of states (12 atoms, 486 k-points, 2,560-point k-mesh for the density of states): 80 s on 16 vCPUs (AMD EPYC)."]}}